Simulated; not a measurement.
{"formula": "Cu3Mg2SbO6", "space_group": "R-3c", "property": "Seebeck coefficient against doping and temperature", "of": {"carriers": "holes"}, "method": {"name": "Boltzmann equation at a constant relaxation time, on HSE06's bands with spin–orbit coupling, as our own script fitted them to its levels and r²SCAN's", "program": "The DFT code and BoltzTraP2 26.3.1", "known_error": "In our only tests with gaps over 1 eV in r²SCAN, on three oxides and TiCoSb, whose gaps reach 2.2 eV, it fell short of all 14 measured coefficients, typically by a third. Our checks add no k-points between the lines that a note describes, so a value can occasionally be off by several times what they show, above all where many bands cross near an edge, as in a supercell."}, "notes": ["Each mass is that of one parabolic band with as many holes and the same conductivity or Seebeck coefficient.", "The values without an axis are for grains of all orientations side by side.", "While one sign of carrier conducts, the coefficient depends on how the relaxation time changes with energy, and not on its length. The second set of values has scattering in proportion to the density of states, which in doped crystals missed measurements by more, nearly always falling short, and sometimes had the wrong sign.", "Doping only moves the Fermi level in the static crystal's bands, which is crude at 10²¹ per cm³. Phonon drag and polarons are left out, and whether the crystal can be so doped or so heated isn't calculated.", "The remaining notes are on the crystal's structure and ground state.", "r²SCAN puts Cu's and Ag's filled d levels too high, so such a compound's gap is typically 0.8 to 1.5 eV too narrow, and can close."], "caution": "Some of these results are doubtful; see the notes after them.", "values": {"net_doping_per_cm3": [1e+18, 1e+19, 1e+20, 1e+21], "seebeck_coefficient_microvolt_per_K": {"300 K": [726, 528, 334, 166], "600 K": [832, 634, 436, 244], "900 K": [869, 671, 473, 275]}, "seebeck_coefficient_with_scattering_by_density_of_states_microvolt_per_K": {"300 K": [660, 462, 268, 112], "600 K": [795, 596, 401, 225], "900 K": [872, 674, 477, 288]}, "seebeck_coefficient_by_axis_microvolt_per_K": {"a": {"300 K": [734, 536, 341, 172], "600 K": [838, 639, 442, 248], "900 K": [874, 675, 477, 279]}, "c": {"300 K": [680, 482, null, null], "600 K": [null, null, null, null], "900 K": [null, null, null, null]}}, "conductivity_over_relaxation_time_1e18_per_ohm_m_s": {"300 K": [0.0092, 0.092, 0.92, 9.1], "600 K": [0.0096, 0.096, 0.96, 9.7], "900 K": [0.01, 0.1, 1.0, 10]}, "conductivity_over_relaxation_time_by_axis_1e18_per_ohm_m_s": {"a": {"300 K": [0.012, 0.12, 1.2, 12], "600 K": [0.013, 0.13, 1.3, 13], "900 K": [0.014, 0.14, 1.4, 14]}, "c": {"300 K": [0.004, 0.04, null, null], "600 K": [null, null, null, null], "900 K": [null, null, null, null]}}, "fermi_level_below_the_valence_band_top_eV": {"300 K": [-0.15, -0.09, -0.03, 0.05], "600 K": [-0.36, -0.24, -0.12, 0.01], "900 K": [-0.59, -0.41, -0.23, -0.04]}, "conductivity_mass_in_electron_masses": {"300 K": [3.1, 3.1, 3.1, 3.1], "600 K": [2.9, 2.9, 2.9, 2.9], "900 K": [2.8, 2.8, 2.8, 2.8]}, "seebeck_mass_in_electron_masses": {"300 K": [6.1, 6.1, 6.2, 7.1], "600 K": [6.9, 6.9, 6.9, 7.0], "900 K": [6.1, 6.1, 6.1, 6.0]}, "highest_power_factor_over_relaxation_time_1e10_W_per_m_K2_s": {"300 K": 25, "600 K": 58, "900 K": 76}, "doping_at_that_power_factor_per_cm3": {"300 K": 1e+21, "600 K": 1e+21, "900 K": 1e+21}, "seebeck_coefficient_at_that_power_factor_microvolt_per_K": {"300 K": 166, "600 K": 244, "900 K": 275}, "gap_of_these_bands_eV": 2.5}, "structure": {"cell": {"a": 5.351, "c": 34.383}, "sites": [["Cu", "18e", 0.3482, 0, 0.25], ["Mg", "12c", 0, 0, 0.1671], ["Sb", "6b", 0, 0, 0], ["O", "36f", 0.0012, 0.3203, 0.5299]], "relaxed_in": "r²SCAN", "starting_structure": "a calculated one from the Open Quantum Materials Database"}, "ground_state": {"method": "r²SCAN", "program": "dft", "energy_above_hull_meV_per_atom": 0, "magnetic_order": "none"}, "notes_on_the_results": {"notes": ["The bands are r²SCAN's, corrected by a fit to HSE06's own levels at 34 k-points. Near the edges the fit misses a point that is left out of it by about 3 meV, on average.", "The bands have a gap of 2.50 eV, against a gap of 1.43 eV in r²SCAN with spin–orbit coupling.", "Within 0.3 eV of their top, the valence bands have maxima at Γ (one valley, shared by 2 bands) and at the zone-boundary point k = (0, 0, 1.5) (one valley, shared by 2 bands, 0.06 eV lower). Here k is in the reciprocal axes of the conventional cell. Valleys with a barrier of under 15 meV between them count as one. Where two bands cross, the interpolation can make the crossing look like a valley.", "The sums count the calculated bands' states within 1.2 eV of the band edges, with BoltzTraP2's limit on the Fermi function's argument (fd._FD_XMAX) set to 60. For the second set, our script finds the mean squared velocity at each energy in bins of 0.005 meV, on up to eight randomly shifted k-meshes.", "BoltzTraP2 interpolated the bands from 214 k-points that symmetry leaves distinct, and misses further points near the edges by about 2 meV. The crystal's lattice planes lie up to 11.5 Å apart, so each k-point near a band edge was put on a line of 16 across the zone, at right angles to those planes. As a check, the sums were repeated with lines of half as many, and with a Fourier series that is smoother from one line to the next, each time with other random shifts. That changes the given tables of Seebeck coefficients and conductivities by 5% or less, with a coefficient's size taken as at least 86 μV/K and at most 500. Any that it changes by over 5%, or doesn't give, is null, as is an axis's coefficient wherever its conductivity is. So is any mass or power factor that rests on one, or itself changes by over 10%, or whose best doping isn't settled.", "The highest power factor is sought among the dopings of 10¹⁷ to 10²¹ per cm³ that give the coefficient the carriers' own sign, and leave the Fermi level within 0.5 eV of the gap. At 300, 600 and 900 K it is still rising at one of those limits."]}, "run_times": {"this_property": ["r²SCAN+SOC single point with band energies, 4 runs (24 atoms, 49 k-points): from 11 s (bands at 4 k-points) to 30 s (bands at 28 k-points) on 16 vCPUs, summing to 74 s.", "r²SCAN+SOC single point with band energies, 4 runs (24 atoms, 49 k-points): from 33 s (bands at 41 k-points) to 51 s (bands at 50 k-points) on 16 vCPUs (Intel Xeon), summing to 3.0 min.", "Gaussian-process model of a hybrid's correction to the bands, 3 runs: 1 to 3 s each on 4 vCPUs (AMD EPYC), summing to 6 s.", "HSE06+SOC single point with band energies, 5 runs (24 atoms, 16 k-points, bands at 6 k-points, light settings): 1.7 to 5.4 min each on 32 vCPUs, summing to 14 min.", "BoltzTraP2, band interpolation and Boltzmann transport, 3 runs (24 atoms, 6 bands): from 7 s to 9 s (both of those: 214 irreducible k-points) on 4 vCPUs (AMD EPYC), summing to 23 s.", "BoltzTraP2, band interpolation and search for valleys (24 atoms, 6 bands, 71 irreducible k-points): 2 s on 4 vCPUs (AMD EPYC).", "Together these used 8.5 vCPU-hours."]}}